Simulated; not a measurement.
{"formula": "MgZn2S3", "space_group": "Imm2", "property": "Pockels effect", "method": {"name": "r²SCAN perturbation theory for χ⁽²⁾, the Raman tensors, the Born charges and the vibrations at Γ, in a clamped cell at 0 K and at low optical frequency", "program": "The DFT code, with our own scripts for combining those by Veithen, Gonze and Ghosez's formula", "known_error": "In our tests on ten bulk crystals with gaps over 1.5 eV in r²SCAN, a main entry was typically 16% from the measured one and 0.6 to 1.3 times it, but three or four times off against films of AlN and GaN, and other entries were rougher."}, "notes": ["r is in Voigt's notation, with x, y and z along a, b and c. Symmetry gives the entries that aren't listed, and all change sign in the inverted crystal.", "Each largest value is over all polarisations of the light and directions of the field. The field's sense, which isn't given, is the one that makes r positive, and its parts' signs follow that.", "A field E changes the refractive index n by −n³rE/2.", "The remaining notes are on the crystal's structure and ground state.", "The gap in r²SCAN is typically 20 to 30% too narrow, by our tests."], "values": {"largest_r_pm_per_V": 1.47, "largest_n3r_pm_per_V": 15.6, "largest_n3r_over_the_permittivity_along_the_field_pm_per_V": 2.01, "of_the_largest_r": {"light_polarised": "at θ = 59° from z and φ = 0° from x", "field": "at θ = 46° from z and φ = 0° from x", "electrons_part_pm_per_V": 1.23, "ions_part_pm_per_V": 0.24, "clamped_permittivity_along_the_field": 7.77, "vibrations_that_give_most": [{"frequency_cm-1": 219, "part_pm_per_V": 0.11, "kinetic_energy": "50% on Zn, 30% on S and 20% on Mg"}, {"frequency_cm-1": 267, "part_pm_per_V": 0.08, "kinetic_energy": "71% on S and 28% on Zn"}, {"frequency_cm-1": 104, "part_pm_per_V": 0.07, "kinetic_energy": "44% on S, 36% on Mg and 20% on Zn"}]}, "r_pm_per_V": {"r13": 1.37, "r51": 1.21, "r23": -1.19, "r42": -1.13, "r33": 0.04}, "electrons_parts_pm_per_V": {"r13": 1.05, "r51": 1.07, "r23": -1.01, "r42": -1.01, "r33": 0.08}, "ions_parts_pm_per_V": {"r13": 0.32, "r51": 0.14, "r23": -0.19, "r42": -0.12, "r33": -0.04}, "refractive_indices_for_light_polarised": {"along a": 2.201, "along b": 2.188, "along c": 2.182}}, "structure": {"cell": {"a": 3.869, "b": 11.63, "c": 5.489}, "sites": [["Mg", "2a", 0, 0, 0], ["Zn", "4d", 0, 0.3315, 0.001], ["S", "2b", 0, 0.5, 0.2335], ["S", "4d", 0, 0.1716, 0.2585]], "relaxed_in": "r²SCAN", "starting_structure": "a calculated one from the Alexandria database"}, "ground_state": {"method": "r²SCAN", "program": "dft", "energy_above_hull_meV_per_atom": 21, "magnetic_order": "none"}, "notes_on_the_results": {"notes": ["The electrons' response keeps r²SCAN's own gap, which is about 3.1 eV on its k-mesh, though a mesh can miss the band edges. The cell is clamped, as above its acoustic resonances, so the part that a piezoelectric strain adds is left out.", "The product n³r is largest for about the same light and field as r.", "The ratio of n³r to the clamped permittivity along the field is largest for about the same light and field as r."]}, "run_times": {"this_property": ["r²SCAN DFPT Raman tensors and χ⁽²⁾ with their ground state (6 atoms, 4×4×4 k-mesh, 9×9×9 k-mesh for the density and further k-points of its own for the field's response): 78 s on 16 vCPUs (AMD EPYC).", "r²SCAN DFPT Γ-point phonons, permittivity and Born charges with their ground state (6 atoms, 72 k-points, further k-points of its own for the field's response): 30 s on 4 vCPUs (AMD EPYC).", "Together these used 23 vCPU-minutes."]}}